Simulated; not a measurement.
{"material": "Mo on AlSb(110)", "family": "semiconductors under one contact", "design": {"semiconductor": "AlSb", "face": "(110)", "contact": "Mo"}, "name": "Mo on AlSb(110)", "semiconductor": "AlSb", "semiconductor_face": "(110)", "contact": "Mo", "contact_structure": "bcc", "contact_space_group": "Im-3m", "spin": "none, so any magnetic order is left out", "terminating_element": null, "segregated_element": null, "method": "Periodic cells of alternating semiconductor and contact, each with two interfaces and its own orientation of the contact, which takes the strain. The learned potential PET-MAD chose each cell's endings and arrangement. Our DFT code then relaxed all but the semiconductor's middle in r²SCAN (PAW, 480 eV). A barrier joins r²SCAN's Fermi level to the bulk's HSE06 band edges through the electrostatic potential in that middle, with spin–orbit coupling in the valence edge. It and the interface energy are means of the cell's two interfaces. The interface energy is against the bulk semiconductor and the strained contact, whose strain energy is the learned potential's, at the chemical potentials given, which are in the middle of any range that is left free, and against the pure element for any added atoms. That with no reservoir has each cell at the potentials that favour it least, of those that the two crystals allow. A relaxation has settled once its forces are under 0.12 eV/Å and the next step promises under 0.03 eV, or once they are under 0.35 eV/Å and two steps have gained under 0.03 eV.", "check_against_measurements": {"summary": "The calculated electron barriers were compared with 84 published values, for cleanly laid metals and a few silicides on 16 semiconductors, and their difference between two semiconductors under one contact was 0.42 eV off (root mean square), or 0.38 eV without two partly finished cases. Diamond, SiC, GaN and ZnO were then set aside, as their barriers had been 0.6 to 1.2 eV off in separate checks of changing the contact, and on the other eleven it was 0.30 eV off, against 0.58 eV for predicting none, with barriers that were 0.16 eV too low on average, and nearly 0.4 eV on ZnS, ZnTe and CdTe. The difference between two contacts on one III–V crystal was worse than predicting none, and so was that between two nitrides or other such compounds on Si or Ge. On Ge, counting a later comparison, six of the seven contacts that were calculated under 0.35 eV measure 0.49 to 0.60. The ordered alloys, InAs, GaSb, AlSb, AlP, BP, BAs, BeTe, CdSe, the polar faces of CdS, compound contacts on any of these but Si and Ge, hole barriers, interface energies and the effect of changing the face are unchecked.", "properties": {"electron barrier": {"bar": "missed, with an error in a change of 0.42 eV, against a bar of 0.40 and 1.50 for predicting no change, once two partly finished cases are counted", "least_change_taken_as_resolved": "0.45 eV"}}, "failed": {"a barrier's change between two contacts on one III–V crystal": "an error in a change of 0.22 eV, against a bar of 0.40 and 0.17 for predicting no change", "a barrier's change between two nitrides or other such compounds on Si or Ge": "an error in a change of 0.36 eV, against a bar of 0.40 and 0.26 for predicting no change"}}, "notes": ["every interface is clean and at 0 K; the search lets the outer 3 to 4 Å of each crystal mix, which for a reactive metal can take up most or all of the contact, as that may be only 11 Å thick", "the search is short and can miss the lowest arrangement, and the barriers have no image lowering or band bending", "the k-mesh is shifted to leave out the zone's centre, so states at a band's very edge aren't sampled; a negative barrier means that the Fermi level lies in the band, and its size is rough", "VASP supplied the band edges' small steps from the k-mesh to the true extrema, and the spin–orbit shift"], "caution": "Some of these results are doubtful; see the notes after them.", "electron_barrier_eV": 0.75, "hole_barrier_eV": 0.82, "hse06_band_gap_eV": 1.57, "interface_energy_J_per_m2": 1.16, "interface_energy_with_no_reservoir_J_per_m2": 1.26, "values_are": "means over the cells", "cells_without_a_result": 0, "barrier_standard_error_eV": 0.08, "barrier_standard_error_is": "from the 0.14 eV by which such a contact's cells usually scatter", "chemical_potentials_against_the_elements_eV": {"Al": -0.27, "Sb": -0.27, "Mo": 0.0}, "cells": [{"contact_face": "(100)", "contact_strains_percent": [4.0, -1.9], "area_angstrom2": 81.0, "formula": "Al37Mo63Sb34", "electron_barrier_eV": 0.8, "hole_barrier_eV": 0.77, "interface_energy_J_per_m2": 0.97, "k_mesh": [4, 2, 1], "largest_force_eV_per_angstrom": 0.111, "relaxation_settled": true, "thickest_mixed_layer_angstrom": 0.2, "contact_atoms": 63, "contact_atoms_over_3.6_angstrom_from_the_semiconductors": 31, "structure_from_the_learned_potential": {"lattice_angstrom": [[0.0, 6.18, 0.0], [-13.11, 0.0, 0.0], [-1.575, 1.523, 37.001]], "species": ["Mo", "Mo", "Mo", "Mo", "Mo", "Mo", "Mo", "Mo", "Mo", "Mo", "Mo", "Mo", "Mo", "Mo", "Mo", "Mo", "Al", "Mo", "Mo", "Mo", "Mo", "Mo", "Mo", "Mo", "Al", "Al", "Al", "Al", "Sb", "Sb", "Sb", "Sb", "Sb", "Sb", "Al", "Al", "Al", "Sb", "Al", "Al", "Al", "Sb", "Sb", "Sb", "Al", "Al", "Al", "Sb", "Sb", "Sb", "Al", "Al", "Al", "Sb", "Sb", "Sb", "Al", "Al", "Al", "Sb", "Sb", "Sb", "Al", "Al", "Al", "Sb", "Sb", "Sb", "Al", "Al", "Al", "Sb", "Sb", "Sb", "Sb", "Sb", "Al", "Al", "Sb", "Al", "Al", "Al", "Al", "Sb", "Sb", "Sb", "Sb", "Sb", "Sb", "Al", "Al", "Al", "Al", "Al", "Mo", "Mo", "Mo", "Mo", "Mo", "Mo", "Mo", "Mo", "Mo", "Mo", "Mo", "Mo", "Mo", "Mo", "Mo", "Mo", "Mo", "Mo", "Mo", "Mo", "Mo", "Mo", "Mo", "Mo", "Mo", "Mo", "Mo", "Mo", "Mo", "Mo", "Mo", "Mo", "Mo", "Mo", "Mo", "Mo", "Mo", "Mo", "Mo", "Mo"], "cartesian_positions_angstrom": [[-9.369, 0.602, -15.109], [-6.092, 0.612, -15.123], [-2.812, 3.695, -15.117], [-12.642, 0.597, -15.115], [-9.369, 3.694, -15.104], [-12.659, 3.687, -15.096], [-6.071, 3.693, -15.088], [-2.815, 0.613, -15.072], [-4.473, 5.239, -13.546], [-1.167, 5.223, -13.545], [-11.006, 2.143, -13.533], [-4.461, 2.169, -13.507], [-7.715, 5.238, -13.503], [-11.0, 5.227, -13.496], [-1.143, 2.153, -13.499], [-7.746, 2.156, -13.482], [-2.794, 0.563, -12.1], [-6.064, 0.568, -12.016], [-9.333, 0.628, -12.003], [-12.744, 0.624, -11.99], [-12.657, 3.649, -11.978], [-9.332, 3.662, -11.973], [-6.093, 3.784, -11.954], [-2.818, 3.809, -11.96], [-11.014, 5.265, -10.701], [-4.462, 2.172, -10.649], [-7.533, 2.139, -10.465], [-1.341, 2.183, -10.437], [-10.996, 2.131, -10.297], [-4.44, 5.277, -10.141], [-7.882, 5.23, -10.135], [-0.86, 5.148, -10.045], [-6.562, 1.747, -7.749], [-2.155, 1.693, -7.737], [-4.381, 0.14, -7.599], [-8.554, 6.176, -7.596], [-0.136, 6.157, -7.586], [-10.912, 1.346, -7.534], [-10.925, 3.09, -5.463], [-6.555, 3.09, -5.463], [-2.185, 3.09, -5.463], [-13.11, 4.635, -5.463], [-8.74, 4.635, -5.463], [-4.37, 4.635, -5.463], [-8.74, 0.0, -3.278], [-4.37, 0.0, -3.278], [-13.11, 0.0, -3.278], [-10.925, 1.545, -3.278], [-6.555, 1.545, -3.278], [-2.185, 1.545, -3.278], [-6.555, 3.09, -1.092], [-2.185, 3.09, -1.092], [-10.925, 3.09, -1.092], [-8.74, 4.635, -1.092], [-4.37, 4.635, -1.092], [0.0, 4.635, -1.092], [-4.37, 0.0, 1.092], [-13.11, 0.0, 1.092], [-8.74, 0.0, 1.092], [-6.555, 1.545, 1.092], [-2.185, 1.545, 1.092], [-10.925, 1.545, 1.092], [-2.185, 3.09, 3.278], [-10.925, 3.09, 3.278], [-6.555, 3.09, 3.278], [-4.37, 4.635, 3.278], [0.0, 4.635, 3.278], [-8.74, 4.635, 3.278], [-13.11, 0.0, 5.463], [-8.74, 0.0, 5.463], [-4.37, 0.0, 5.463], [-2.185, 1.545, 5.463], [-10.925, 1.545, 5.463], [-6.555, 1.545, 5.463], [-8.763, 4.564, 7.603], [-13.094, 4.562, 7.603], [-6.547, 3.122, 7.625], [-2.204, 3.121, 7.625], [-4.374, 4.687, 7.67], [-10.93, 2.985, 7.716], [-8.62, 6.166, 9.703], [-0.131, 6.165, 9.704], [-4.374, 0.196, 9.761], [-10.93, 1.378, 9.89], [-6.6, 1.723, 9.885], [-2.147, 1.722, 9.883], [-7.855, 5.18, 12.231], [-0.907, 5.183, 12.23], [-4.38, 5.199, 12.238], [-10.935, 2.105, 12.548], [-7.604, 2.104, 12.568], [-1.155, 2.103, 12.566], [-10.934, 5.218, 12.745], [-4.38, 2.094, 12.75], [-6.034, 3.72, 14.06], [-2.73, 3.719, 14.06], [-6.036, 0.509, 14.083], [-2.722, 0.508, 14.082], [-12.584, 3.634, 14.091], [-9.289, 3.633, 14.095], [-9.278, 0.58, 14.124], [-12.592, 0.58, 14.125], [-4.381, 2.129, 15.583], [-7.677, 2.125, 15.583], [-1.086, 2.124, 15.581], [-7.65, 5.21, 15.607], [-10.935, 5.205, 15.604], [-1.111, 5.208, 15.606], [-4.381, 5.214, 15.6], [-10.937, 2.119, 15.616], [-6.021, 3.663, 17.195], [-2.746, 3.663, 17.196], [-6.021, 0.583, 17.2], [-2.748, 0.582, 17.198], [-9.301, 3.666, 17.217], [-12.576, 3.665, 17.214], [-9.302, 0.575, 17.224], [-12.576, 0.575, 17.224], [-7.655, 2.124, 18.731], [-4.384, 2.124, 18.749], [-1.113, 2.122, 18.732], [-10.938, 2.123, 18.748], [-7.661, 5.214, 18.752], [-4.383, 5.214, 18.734], [-1.106, 5.212, 18.751], [-10.938, 5.213, 18.75], [-9.308, 0.583, 20.359], [-6.023, 0.58, 20.343], [-2.745, 0.577, 20.34], [-12.576, 0.58, 20.356], [-9.3, 3.668, 20.365], [-6.023, 3.674, 20.348], [-2.755, 3.67, 20.355], [-12.576, 3.664, 20.35]]}, "structure_relaxed_in_r2scan": {"lattice_angstrom": [[0.0, 6.18, 0.0], [-13.11, 0.0, 0.0], [-1.524, 1.548, 36.919]], "species": ["Mo", "Mo", "Mo", "Mo", "Mo", "Mo", "Mo", "Mo", "Mo", "Mo", "Mo", "Mo", "Mo", "Mo", "Mo", "Mo", "Al", "Mo", "Mo", "Mo", "Mo", "Mo", "Mo", "Mo", "Al", "Al", "Al", "Al", "Sb", "Sb", "Sb", "Sb", "Sb", "Sb", "Al", "Al", "Al", "Sb", "Al", "Al", "Al", "Sb", "Sb", "Sb", "Al", "Al", "Al", "Sb", "Sb", "Sb", "Al", "Al", "Al", "Sb", "Sb", "Sb", "Al", "Al", "Al", "Sb", "Sb", "Sb", "Al", "Al", "Al", "Sb", "Sb", "Sb", "Al", "Al", "Al", "Sb", "Sb", "Sb", "Sb", "Sb", "Al", "Al", "Sb", "Al", "Al", "Al", "Al", "Sb", "Sb", "Sb", "Sb", "Sb", "Sb", "Al", "Al", "Al", "Al", "Al", "Mo", "Mo", "Mo", "Mo", "Mo", "Mo", "Mo", "Mo", "Mo", "Mo", "Mo", "Mo", "Mo", "Mo", "Mo", "Mo", "Mo", "Mo", "Mo", "Mo", "Mo", "Mo", "Mo", "Mo", "Mo", "Mo", "Mo", "Mo", "Mo", "Mo", "Mo", "Mo", "Mo", "Mo", "Mo", "Mo", "Mo", "Mo", "Mo", "Mo"], "cartesian_positions_angstrom": [[-9.411, 0.57, -15.082], [-6.144, 0.587, -15.1], [-2.856, 3.674, -15.126], [-12.686, 0.578, -15.091], [-9.416, 3.668, -15.064], [-12.693, 3.666, -15.08], [-6.145, 3.675, -15.066], [-2.86, 0.588, -15.046], [-4.54, 5.22, -13.537], [-1.209, 5.193, -13.555], [-11.045, 2.106, -13.46], [-4.498, 2.149, -13.502], [-7.782, 5.22, -13.456], [-11.05, 5.202, -13.455], [-1.183, 2.128, -13.497], [-7.775, 2.128, -13.455], [-2.809, 0.535, -12.096], [-6.149, 0.553, -12.009], [-9.39, 0.583, -11.999], [-12.791, 0.568, -11.974], [-12.693, 3.612, -11.97], [-9.391, 3.643, -11.936], [-6.154, 3.792, -11.92], [-2.898, 3.728, -12.044], [-11.054, 5.218, -10.574], [-4.518, 2.137, -10.651], [-7.591, 2.134, -10.429], [-1.393, 2.179, -10.412], [-11.03, 2.093, -10.312], [-4.392, 5.249, -10.185], [-7.938, 5.198, -10.118], [-0.656, 5.08, -9.891], [-6.547, 1.759, -7.761], [-2.1, 1.656, -7.725], [-4.354, 0.106, -7.647], [-8.5, 6.163, -7.604], [-0.01, 6.182, -7.553], [-10.834, 1.375, -7.515], [-10.925, 3.09, -5.463], [-6.555, 3.09, -5.463], [-2.185, 3.09, -5.463], [-13.11, 4.635, -5.463], [-8.74, 4.635, -5.463], [-4.37, 4.635, -5.463], [-8.74, 0.0, -3.278], [-4.37, 0.0, -3.278], [-13.11, 0.0, -3.278], [-10.925, 1.545, -3.278], [-6.555, 1.545, -3.278], [-2.185, 1.545, -3.278], [-6.555, 3.09, -1.092], [-2.185, 3.09, -1.092], [-10.925, 3.09, -1.092], [-8.74, 4.635, -1.092], [-4.37, 4.635, -1.092], [0.0, 4.635, -1.092], [-4.37, 0.0, 1.092], [-13.11, 0.0, 1.092], [-8.74, 0.0, 1.092], [-6.555, 1.545, 1.092], [-2.185, 1.545, 1.092], [-10.925, 1.545, 1.092], [-2.185, 3.09, 3.278], [-10.925, 3.09, 3.278], [-6.555, 3.09, 3.278], [-4.37, 4.635, 3.278], [0.0, 4.635, 3.278], [-8.74, 4.635, 3.278], [-13.11, 0.0, 5.463], [-8.74, 0.0, 5.463], [-4.37, 0.0, 5.463], [-2.185, 1.545, 5.463], [-10.925, 1.545, 5.463], [-6.555, 1.545, 5.463], [-8.771, 4.569, 7.614], [-13.083, 4.57, 7.614], [-6.548, 3.135, 7.621], [-2.196, 3.136, 7.619], [-4.372, 4.703, 7.678], [-10.928, 2.971, 7.723], [-8.588, 6.159, 9.718], [-0.161, 6.159, 9.718], [-4.373, 0.187, 9.802], [-10.93, 1.357, 9.915], [-6.613, 1.741, 9.874], [-2.134, 1.742, 9.871], [-7.879, 5.179, 12.219], [-0.88, 5.179, 12.218], [-4.38, 5.224, 12.272], [-10.933, 2.128, 12.534], [-7.594, 2.133, 12.52], [-1.165, 2.137, 12.518], [-10.933, 5.219, 12.762], [-4.38, 2.131, 12.746], [-6.041, 3.748, 14.047], [-2.724, 3.749, 14.051], [-6.045, 0.539, 14.08], [-2.71, 0.54, 14.074], [-12.589, 3.649, 14.085], [-9.275, 3.646, 14.087], [-9.262, 0.596, 14.103], [-12.606, 0.598, 14.099], [-4.38, 2.132, 15.561], [-7.663, 2.128, 15.557], [-1.097, 2.131, 15.555], [-7.656, 5.22, 15.583], [-10.936, 5.217, 15.59], [-1.107, 5.222, 15.582], [-4.38, 5.224, 15.562], [-10.934, 2.123, 15.565], [-6.026, 3.675, 17.162], [-2.735, 3.673, 17.163], [-6.021, 0.582, 17.171], [-2.742, 0.581, 17.164], [-9.291, 3.671, 17.183], [-12.578, 3.668, 17.179], [-9.296, 0.576, 17.19], [-12.582, 0.575, 17.187], [-7.662, 2.129, 18.689], [-4.381, 2.131, 18.699], [-1.105, 2.13, 18.69], [-10.937, 2.128, 18.695], [-7.653, 5.219, 18.705], [-4.38, 5.221, 18.676], [-1.107, 5.22, 18.703], [-10.939, 5.219, 18.71], [-9.304, 0.587, 20.331], [-6.025, 0.584, 20.292], [-2.733, 0.572, 20.281], [-12.572, 0.582, 20.324], [-9.303, 3.672, 20.325], [-6.029, 3.685, 20.291], [-2.74, 3.676, 20.293], [-12.568, 3.663, 20.327]]}}, {"contact_face": "(110)", "contact_strains_percent": [-1.9, -1.9], "area_angstrom2": 54.0, "formula": "Al26Mo47Sb23", "electron_barrier_eV": 0.84, "hole_barrier_eV": 0.73, "interface_energy_J_per_m2": 1.16, "rough_electron_barriers_at_the_semiconductors_upper_and_lower_faces_from_the_field_in_its_middle_eV": [1.06, 0.63], "depth_of_the_deepest_atom_whose_bonding_differs_from_the_bulks_angstrom": 4.3, "k_mesh": [4, 4, 1], "largest_force_eV_per_angstrom": 0.098, "relaxation_settled": true, "thickest_mixed_layer_angstrom": 2.2, "contact_atoms": 47, "contact_atoms_over_3.6_angstrom_from_the_semiconductors": 24, "structure_from_the_learned_potential": {"lattice_angstrom": [[4.37, 6.18, 0.0], [-4.37, 6.18, 0.0], [-3.054, 1.658, 38.046]], "species": ["Mo", "Mo", "Mo", "Mo", "Mo", "Mo", "Mo", "Mo", "Mo", "Mo", "Mo", "Mo", "Mo", "Mo", "Al", "Mo", "Al", "Al", "Mo", "Al", "Sb", "Sb", "Al", "Sb", "Sb", "Al", "Sb", "Al", "Al", "Sb", "Al", "Al", "Sb", "Sb", "Al", "Al", "Sb", "Sb", "Al", "Al", "Sb", "Sb", "Al", "Al", "Sb", "Sb", "Al", "Al", "Sb", "Sb", "Al", "Al", "Sb", "Sb", "Sb", "Sb", "Al", "Al", "Sb", "Sb", "Sb", "Al", "Al", "Al", "Mo", "Mo", "Mo", "Mo", "Mo", "Mo", "Al", "Mo", "Mo", "Mo", "Mo", "Mo", "Mo", "Mo", "Mo", "Mo", "Mo", "Mo", "Mo", "Mo", "Mo", "Mo", "Mo", "Mo", "Mo", "Mo", "Mo", "Mo", "Mo", "Mo", "Mo", "Mo"], "cartesian_positions_angstrom": [[0.859, 3.259, -16.629], [-3.521, 6.323, -16.615], [-1.328, 7.902, -16.605], [0.86, 9.435, -16.591], [0.865, 6.366, -16.595], [3.045, 7.9, -16.595], [-1.302, 4.806, -16.581], [3.019, 4.811, -16.564], [-1.383, 6.366, -14.406], [0.87, 1.756, -14.376], [-1.358, 3.247, -14.36], [-1.29, 9.421, -14.362], [0.859, 7.87, -14.334], [3.11, 6.363, -14.331], [0.857, 4.828, -14.31], [0.854, 10.974, -14.273], [-1.185, 4.846, -12.303], [2.859, 4.783, -12.24], [0.875, 3.018, -12.174], [-3.577, 6.483, -12.115], [-0.908, 7.823, -12.013], [2.609, 7.932, -12.008], [-2.121, 9.274, -9.946], [0.083, 10.971, -9.862], [-0.122, 4.566, -9.819], [2.102, 9.213, -9.674], [-2.148, 7.788, -7.694], [-0.035, 6.171, -7.637], [-4.322, 6.226, -7.614], [2.161, 7.636, -7.577], [-2.185, 9.27, -5.463], [-2.185, 3.09, -5.463], [0.0, 10.816, -5.463], [0.0, 4.635, -5.463], [0.0, 0.0, -3.278], [0.0, 6.18, -3.278], [-2.185, 7.725, -3.278], [2.185, 7.725, -3.278], [-2.185, 9.27, -1.092], [-2.185, 3.09, -1.092], [0.0, 10.816, -1.092], [0.0, 4.635, -1.092], [0.0, 0.0, 1.092], [0.0, 6.18, 1.092], [-2.185, 7.725, 1.092], [2.185, 7.725, 1.092], [2.185, 3.09, 3.278], [-2.185, 3.09, 3.278], [0.0, 10.816, 3.278], [0.0, 4.635, 3.278], [0.0, 0.0, 5.463], [0.0, 6.18, 5.463], [-2.185, 7.725, 5.463], [2.185, 7.725, 5.463], [0.001, 4.583, 7.55], [0.009, 10.762, 7.552], [-2.183, 9.254, 7.633], [2.189, 9.183, 7.701], [-0.712, 1.92, 10.016], [0.686, 8.1, 10.018], [-2.192, 6.474, 10.138], [-0.337, 11.225, 10.169], [0.321, 5.046, 10.168], [2.177, 3.087, 10.277], [2.176, 4.919, 12.291], [0.041, 3.341, 12.316], [-0.063, 9.52, 12.316], [-0.006, 0.291, 12.33], [-0.015, 6.47, 12.331], [2.174, 8.053, 12.424], [-2.194, 4.824, 12.477], [-2.195, 7.93, 12.503], [0.005, 11.099, 14.588], [-0.026, 4.918, 14.588], [2.175, 6.453, 14.601], [-0.013, 1.83, 14.636], [-0.008, 8.01, 14.636], [2.175, 3.407, 14.635], [-2.196, 3.345, 14.656], [-2.196, 6.457, 14.663], [-2.196, 8.009, 16.901], [2.175, 4.92, 16.872], [-0.001, 6.462, 16.904], [-0.02, 0.281, 16.904], [2.174, 8.004, 16.885], [-0.015, 9.554, 16.912], [-0.006, 3.374, 16.911], [-2.196, 4.916, 16.911], [2.176, 3.377, 19.198], [2.172, 6.468, 19.2], [-0.01, 8.01, 19.165], [-0.012, 1.83, 19.164], [-2.197, 3.378, 19.173], [-0.019, 11.102, 19.164], [-0.003, 4.923, 19.163], [-2.194, 6.468, 19.164]]}, "structure_relaxed_in_r2scan": {"lattice_angstrom": [[4.37, 6.18, 0.0], [-4.37, 6.18, 0.0], [-3.088, 1.597, 38.03]], "species": ["Mo", "Mo", "Mo", "Mo", "Mo", "Mo", "Mo", "Mo", "Mo", "Mo", "Mo", "Mo", "Mo", "Mo", "Al", "Mo", "Al", "Al", "Mo", "Al", "Sb", "Sb", "Al", "Sb", "Sb", "Al", "Sb", "Al", "Al", "Sb", "Al", "Al", "Sb", "Sb", "Al", "Al", "Sb", "Sb", "Al", "Al", "Sb", "Sb", "Al", "Al", "Sb", "Sb", "Al", "Al", "Sb", "Sb", "Al", "Al", "Sb", "Sb", "Sb", "Sb", "Al", "Al", "Sb", "Sb", "Sb", "Al", "Al", "Al", "Mo", "Mo", "Mo", "Mo", "Mo", "Mo", "Al", "Mo", "Mo", "Mo", "Mo", "Mo", "Mo", "Mo", "Mo", "Mo", "Mo", "Mo", "Mo", "Mo", "Mo", "Mo", "Mo", "Mo", "Mo", "Mo", "Mo", "Mo", "Mo", "Mo", "Mo", "Mo"], "cartesian_positions_angstrom": [[0.894, 3.278, -16.629], [-3.479, 6.354, -16.612], [-1.292, 7.923, -16.616], [0.901, 9.454, -16.59], [0.9, 6.396, -16.62], [3.092, 7.917, -16.596], [-1.269, 4.822, -16.592], [3.062, 4.84, -16.561], [-1.314, 6.412, -14.456], [0.932, 1.77, -14.374], [-1.336, 3.275, -14.357], [-1.226, 9.455, -14.377], [0.902, 7.881, -14.33], [3.132, 6.392, -14.364], [0.901, 4.825, -14.322], [0.895, 10.992, -14.256], [-1.175, 4.93, -12.299], [2.852, 4.788, -12.22], [0.876, 3.012, -12.153], [-3.62, 6.509, -12.065], [-0.903, 7.859, -12.048], [2.637, 7.974, -11.996], [-2.181, 9.229, -9.913], [-0.023, 10.914, -9.815], [-0.164, 4.539, -9.828], [2.033, 9.223, -9.673], [-2.176, 7.753, -7.67], [-0.045, 6.15, -7.658], [-4.36, 6.223, -7.609], [2.134, 7.651, -7.573], [-2.185, 9.27, -5.463], [-2.185, 3.09, -5.463], [0.0, 10.816, -5.463], [0.0, 4.635, -5.463], [0.0, 0.0, -3.278], [0.0, 6.18, -3.278], [-2.185, 7.725, -3.278], [2.185, 7.725, -3.278], [-2.185, 9.27, -1.092], [-2.185, 3.09, -1.092], [0.0, 10.816, -1.092], [0.0, 4.635, -1.092], [0.0, 0.0, 1.092], [0.0, 6.18, 1.092], [-2.185, 7.725, 1.092], [2.185, 7.725, 1.092], [2.185, 3.09, 3.278], [-2.185, 3.09, 3.278], [0.0, 10.816, 3.278], [0.0, 4.635, 3.278], [0.0, 0.0, 5.463], [0.0, 6.18, 5.463], [-2.185, 7.725, 5.463], [2.185, 7.725, 5.463], [-0.001, 4.603, 7.559], [-0.005, 10.783, 7.561], [-2.189, 9.259, 7.647], [2.183, 9.22, 7.686], [-0.659, 1.916, 10.001], [0.646, 8.094, 10.002], [-2.19, 6.42, 10.18], [-0.39, 11.214, 10.171], [0.377, 5.032, 10.171], [2.179, 3.013, 10.258], [2.176, 4.864, 12.301], [0.044, 3.298, 12.352], [-0.061, 9.478, 12.349], [-0.023, 0.25, 12.358], [0.008, 6.43, 12.354], [2.178, 8.019, 12.406], [-2.193, 4.785, 12.468], [-2.191, 7.89, 12.511], [0.014, 11.056, 14.584], [-0.032, 4.873, 14.586], [2.176, 6.421, 14.612], [0.001, 1.787, 14.632], [-0.013, 7.966, 14.631], [2.177, 3.353, 14.653], [-2.192, 3.294, 14.663], [-2.193, 6.422, 14.686], [-2.191, 7.971, 16.884], [2.177, 4.883, 16.856], [0.005, 6.422, 16.906], [-0.021, 0.24, 16.904], [2.18, 7.966, 16.871], [-0.014, 9.512, 16.911], [-0.002, 3.334, 16.911], [-2.196, 4.874, 16.9], [2.179, 3.343, 19.184], [2.173, 6.427, 19.192], [-0.004, 7.976, 19.145], [-0.006, 1.793, 19.143], [-2.192, 3.339, 19.167], [-0.016, 11.063, 19.158], [-0.003, 4.886, 19.156], [-2.19, 6.428, 19.152]]}}, {"contact_face": "(110)", "contact_strains_percent": [-1.9, -1.9], "area_angstrom2": 81.0, "formula": "Al40Mo70Sb36", "electron_barrier_eV": 0.6, "hole_barrier_eV": 0.97, "interface_energy_J_per_m2": 1.34, "k_mesh": [4, 4, 1], "largest_force_eV_per_angstrom": 0.067, "relaxation_settled": true, "thickest_mixed_layer_angstrom": 0.2, "contact_atoms": 70, "contact_atoms_over_3.6_angstrom_from_the_semiconductors": 40, "structure_from_the_learned_potential": {"lattice_angstrom": [[4.37, 6.18, 0.0], [-8.74, 6.18, 0.0], [5.151, -0.537, 40.076]], "species": ["Mo", "Mo", "Mo", "Mo", "Mo", "Mo", "Mo", "Mo", "Mo", "Mo", "Mo", "Mo", "Mo", "Mo", "Mo", "Al", "Mo", "Mo", "Mo", "Mo", "Al", "Mo", "Mo", "Mo", "Al", "Al", "Al", "Al", "Sb", "Sb", "Sb", "Sb", "Sb", "Al", "Sb", "Al", "Al", "Sb", "Al", "Sb", "Al", "Al", "Sb", "Al", "Al", "Al", "Sb", "Sb", "Sb", "Al", "Al", "Al", "Sb", "Sb", "Sb", "Al", "Al", "Al", "Sb", "Sb", "Sb", "Al", "Al", "Al", "Sb", "Sb", "Sb", "Al", "Al", "Al", "Sb", "Sb", "Sb", "Al", "Al", "Al", "Sb", "Sb", "Sb", "Sb", "Al", "Al", "Sb", "Al", "Sb", "Al", "Al", "Al", "Sb", "Sb", "Sb", "Sb", "Sb", "Sb", "Al", "Al", "Al", "Al", "Mo", "Mo", "Mo", "Mo", "Mo", "Mo", "Mo", "Mo", "Mo", "Mo", "Mo", "Mo", "Mo", "Mo", "Mo", "Mo", "Mo", "Mo", "Mo", "Mo", "Mo", "Mo", "Mo", "Mo", "Mo", "Mo", "Mo", "Mo", "Mo", "Mo", "Mo", "Mo", "Mo", "Mo", "Mo", "Mo", "Mo", "Mo", "Mo", "Mo", "Mo", "Mo", "Mo", "Mo", "Mo", "Mo", "Mo", "Mo"], "cartesian_positions_angstrom": [[3.52, 6.718, -16.683], [-2.302, 4.677, -16.662], [-3.724, 8.778, -16.667], [-3.014, 11.394, -16.644], [-0.073, 3.088, -16.612], [-1.56, 7.26, -16.624], [2.792, 4.142, -16.62], [-0.831, 9.804, -16.608], [-6.639, 7.771, -16.603], [-4.467, 6.189, -16.587], [0.619, 5.71, -16.57], [1.344, 8.297, -16.558], [-4.453, 10.795, -14.508], [-1.548, 2.646, -14.454], [-0.904, 5.148, -14.448], [0.546, 1.032, -14.435], [-3.035, 6.761, -14.407], [-2.228, 9.339, -14.355], [-5.932, 5.708, -14.34], [-5.197, 8.294, -14.336], [-3.758, 4.151, -14.332], [2.165, 6.195, -14.319], [1.314, 3.649, -14.255], [-0.123, 7.694, -14.17], [-3.049, 11.072, -12.329], [3.011, 4.429, -12.324], [0.453, 5.573, -12.264], [-4.42, 6.164, -12.22], [-2.522, 1.823, -12.099], [-2.002, 7.745, -12.038], [-6.796, 7.796, -12.042], [-4.371, 4.728, -9.892], [-4.346, 10.78, -9.829], [-2.114, 9.249, -9.811], [-0.005, 4.622, -9.799], [-2.227, 3.142, -9.792], [2.151, 3.051, -9.734], [2.163, 7.727, -7.667], [-4.338, 6.16, -7.64], [-2.17, 7.717, -7.638], [4.357, 6.211, -7.634], [-0.004, 6.178, -7.627], [-6.527, 7.67, -7.609], [-2.185, 9.27, -5.463], [-6.555, 9.27, -5.463], [-2.185, 3.09, -5.463], [-4.37, 4.635, -5.463], [-4.37, 10.816, -5.463], [0.0, 4.635, -5.463], [-4.37, 6.18, -3.278], [-4.37, 12.361, -3.278], [0.0, 6.18, -3.278], [-2.185, 7.725, -3.278], [-6.555, 7.725, -3.278], [2.185, 7.725, -3.278], [-2.185, 9.27, -1.092], [-6.555, 9.27, -1.092], [-2.185, 3.09, -1.092], [-4.37, 4.635, -1.092], [-4.37, 10.816, -1.092], [0.0, 4.635, -1.092], [-4.37, 6.18, 1.092], [-8.74, 6.18, 1.092], [0.0, 6.18, 1.092], [-2.185, 7.725, 1.092], [-6.555, 7.725, 1.092], [2.185, 7.725, 1.092], [-2.185, 9.27, 3.278], [-6.555, 9.27, 3.278], [-2.185, 3.09, 3.278], [-4.37, 4.635, 3.278], [-4.37, 10.816, 3.278], [0.0, 4.635, 3.278], [-4.37, 6.18, 5.463], [-8.74, 6.18, 5.463], [0.0, 6.18, 5.463], [-2.185, 7.725, 5.463], [-6.555, 7.725, 5.463], [2.185, 7.725, 5.463], [-4.364, 10.766, 7.612], [-2.172, 9.272, 7.614], [-2.186, 3.089, 7.627], [-4.359, 4.622, 7.638], [2.166, 3.105, 7.641], [-0.014, 4.633, 7.673], [4.313, 6.129, 9.752], [-0.048, 6.264, 9.77], [-4.296, 6.149, 9.816], [2.186, 7.729, 9.817], [-2.198, 7.819, 9.838], [-6.539, 7.664, 9.841], [-4.521, 10.833, 12.054], [-4.176, 4.634, 12.053], [-0.419, 5.136, 12.164], [-2.147, 9.107, 12.23], [-1.675, 2.531, 12.268], [-5.172, 7.898, 12.323], [0.868, 1.343, 12.341], [-2.282, 4.617, 14.21], [3.566, 6.727, 14.29], [-0.016, 3.108, 14.303], [-7.298, 5.194, 14.309], [-1.514, 7.207, 14.332], [-3.685, 8.753, 14.349], [-4.414, 6.207, 14.381], [2.848, 4.136, 14.405], [-0.803, 9.774, 14.422], [1.367, 8.211, 14.474], [0.719, 5.692, 14.499], [-6.582, 7.742, 14.515], [-4.413, 10.836, 16.568], [-2.939, 6.692, 16.583], [-1.51, 2.601, 16.585], [-0.774, 5.15, 16.618], [-2.236, 9.287, 16.617], [0.661, 1.038, 16.625], [-3.697, 4.144, 16.646], [2.165, 6.185, 16.66], [-5.86, 5.67, 16.667], [-0.065, 7.736, 16.665], [1.4, 3.614, 16.674], [-5.132, 8.26, 16.673], [2.864, 4.134, 18.922], [-6.602, 7.732, 18.927], [-2.961, 11.342, 18.9], [0.678, 5.68, 18.915], [-0.048, 3.098, 18.912], [3.596, 6.705, 18.911], [-1.509, 7.222, 18.901], [-2.232, 4.64, 18.902], [1.411, 8.25, 18.9], [-3.69, 8.775, 18.903], [-4.417, 6.192, 18.91], [-0.777, 9.795, 18.924], [1.405, 3.613, 21.186], [0.682, 1.033, 21.191], [-4.417, 10.821, 21.2], [-0.778, 5.163, 21.175], [-1.504, 2.59, 21.194], [2.137, 6.195, 21.171], [-2.963, 6.708, 21.157], [-3.69, 4.126, 21.159], [-0.051, 7.726, 21.197], [-5.149, 8.252, 21.172], [-5.879, 5.684, 21.204], [-2.24, 9.284, 21.191]]}, "structure_relaxed_in_r2scan": {"lattice_angstrom": [[4.37, 6.18, 0.0], [-8.74, 6.18, 0.0], [5.162, -0.545, 40.071]], "species": ["Mo", "Mo", "Mo", "Mo", "Mo", "Mo", "Mo", "Mo", "Mo", "Mo", "Mo", "Mo", "Mo", "Mo", "Mo", "Al", "Mo", "Mo", "Mo", "Mo", "Al", "Mo", "Mo", "Mo", "Al", "Al", "Al", "Al", "Sb", "Sb", "Sb", "Sb", "Sb", "Al", "Sb", "Al", "Al", "Sb", "Al", "Sb", "Al", "Al", "Sb", "Al", "Al", "Al", "Sb", "Sb", "Sb", "Al", "Al", "Al", "Sb", "Sb", "Sb", "Al", "Al", "Al", "Sb", "Sb", "Sb", "Al", "Al", "Al", "Sb", "Sb", "Sb", "Al", "Al", "Al", "Sb", "Sb", "Sb", "Al", "Al", "Al", "Sb", "Sb", "Sb", "Sb", "Al", "Al", "Sb", "Al", "Sb", "Al", "Al", "Al", "Sb", "Sb", "Sb", "Sb", "Sb", "Sb", "Al", "Al", "Al", "Al", "Mo", "Mo", "Mo", "Mo", "Mo", "Mo", "Mo", "Mo", "Mo", "Mo", "Mo", "Mo", "Mo", "Mo", "Mo", "Mo", "Mo", "Mo", "Mo", "Mo", "Mo", "Mo", "Mo", "Mo", "Mo", "Mo", "Mo", "Mo", "Mo", "Mo", "Mo", "Mo", "Mo", "Mo", "Mo", "Mo", "Mo", "Mo", "Mo", "Mo", "Mo", "Mo", "Mo", "Mo", "Mo", "Mo", "Mo", "Mo"], "cartesian_positions_angstrom": [[3.49, 6.717, -16.67], [-2.314, 4.678, -16.675], [-3.737, 8.777, -16.648], [-3.028, 11.4, -16.626], [-0.098, 3.095, -16.598], [-1.578, 7.247, -16.624], [2.787, 4.136, -16.628], [-0.851, 9.802, -16.631], [-6.654, 7.776, -16.611], [-4.478, 6.183, -16.596], [0.598, 5.698, -16.583], [1.321, 8.288, -16.58], [-4.463, 10.8, -14.491], [-1.608, 2.642, -14.457], [-0.928, 5.132, -14.422], [0.505, 1.037, -14.432], [-3.059, 6.749, -14.414], [-2.222, 9.316, -14.367], [-5.972, 5.702, -14.364], [-5.236, 8.305, -14.379], [-3.791, 4.16, -14.363], [2.141, 6.185, -14.332], [1.269, 3.639, -14.298], [-0.109, 7.707, -14.253], [-3.044, 11.027, -12.328], [3.002, 4.351, -12.34], [0.461, 5.514, -12.244], [-4.488, 6.106, -12.241], [-2.553, 1.753, -12.095], [-1.958, 7.719, -12.062], [-6.792, 7.875, -12.038], [-4.374, 4.724, -9.894], [-4.271, 10.833, -9.812], [-2.109, 9.231, -9.824], [-0.012, 4.614, -9.777], [-2.236, 3.122, -9.807], [2.211, 3.14, -9.755], [2.181, 7.724, -7.652], [-4.338, 6.169, -7.649], [-2.16, 7.718, -7.629], [4.397, 6.23, -7.625], [0.005, 6.178, -7.628], [-6.504, 7.72, -7.628], [-2.185, 9.27, -5.463], [-6.555, 9.27, -5.463], [-2.185, 3.09, -5.463], [-4.37, 4.635, -5.463], [-4.37, 10.816, -5.463], [0.0, 4.635, -5.463], [-4.37, 6.18, -3.278], [-4.37, 12.361, -3.278], [0.0, 6.18, -3.278], [-2.185, 7.725, -3.278], [-6.555, 7.725, -3.278], [2.185, 7.725, -3.278], [-2.185, 9.27, -1.092], [-6.555, 9.27, -1.092], [-2.185, 3.09, -1.092], [-4.37, 4.635, -1.092], [-4.37, 10.816, -1.092], [0.0, 4.635, -1.092], [-4.37, 6.18, 1.092], [-8.74, 6.18, 1.092], [0.0, 6.18, 1.092], [-2.185, 7.725, 1.092], [-6.555, 7.725, 1.092], [2.185, 7.725, 1.092], [-2.185, 9.27, 3.278], [-6.555, 9.27, 3.278], [-2.185, 3.09, 3.278], [-4.37, 4.635, 3.278], [-4.37, 10.816, 3.278], [0.0, 4.635, 3.278], [-4.37, 6.18, 5.463], [-8.74, 6.18, 5.463], [0.0, 6.18, 5.463], [-2.185, 7.725, 5.463], [-6.555, 7.725, 5.463], [2.185, 7.725, 5.463], [-4.357, 10.802, 7.621], [-2.173, 9.283, 7.628], [-2.188, 3.098, 7.627], [-4.355, 4.638, 7.632], [2.188, 3.107, 7.649], [-0.006, 4.635, 7.655], [4.33, 6.189, 9.769], [-0.055, 6.254, 9.778], [-4.29, 6.142, 9.837], [2.173, 7.749, 9.802], [-2.198, 7.835, 9.854], [-6.496, 7.697, 9.848], [-4.557, 10.921, 12.046], [-4.122, 4.641, 12.074], [-0.407, 5.078, 12.165], [-2.206, 9.077, 12.269], [-1.684, 2.488, 12.264], [-5.195, 8.041, 12.36], [0.857, 1.303, 12.347], [-2.277, 4.621, 14.288], [3.554, 6.706, 14.329], [-0.04, 3.094, 14.347], [-7.328, 5.168, 14.36], [-1.496, 7.193, 14.355], [-3.685, 8.721, 14.437], [-4.421, 6.199, 14.386], [2.86, 4.108, 14.424], [-0.799, 9.777, 14.42], [1.371, 8.195, 14.464], [0.708, 5.671, 14.498], [-6.592, 7.73, 14.503], [-4.419, 10.825, 16.624], [-2.946, 6.677, 16.615], [-1.518, 2.589, 16.609], [-0.78, 5.141, 16.637], [-2.237, 9.26, 16.635], [0.666, 1.022, 16.63], [-3.702, 4.132, 16.643], [2.155, 6.182, 16.658], [-5.868, 5.66, 16.661], [-0.066, 7.719, 16.662], [1.398, 3.603, 16.673], [-5.14, 8.25, 16.681], [2.864, 4.127, 18.912], [-6.61, 7.723, 18.925], [-2.963, 11.331, 18.892], [0.674, 5.67, 18.924], [-0.044, 3.093, 18.902], [3.588, 6.701, 18.912], [-1.51, 7.214, 18.905], [-2.236, 4.629, 18.908], [1.405, 8.242, 18.9], [-3.692, 8.762, 18.911], [-4.421, 6.18, 18.907], [-0.782, 9.786, 18.927], [1.404, 3.606, 21.172], [0.68, 1.019, 21.185], [-4.422, 10.816, 21.189], [-0.785, 5.158, 21.175], [-1.51, 2.582, 21.196], [2.13, 6.197, 21.17], [-2.964, 6.698, 21.164], [-3.693, 4.115, 21.165], [-0.048, 7.727, 21.201], [-5.152, 8.242, 21.167], [-5.884, 5.673, 21.198], [-2.242, 9.281, 21.19]]}}], "notes_on_the_results": {"notes": ["in 1 of its 3 cells the two crystals have mixed, so the interface isn't abrupt: the barrier there is that of the mixed layer found, and not of the contact's own crystal and face, and the interface energy includes the heat of that reaction, as far as this thin cell and short search let it go", "the search could add or remove atoms at the chemical potentials given, as if from a reservoir, and the interface energy includes what that gained; had the two crystals been their only source, with pure elements left over, the same cells would give 1.26 J/m², or less if those elements reacted in turn"]}, "run_times": ["structure search with the learned potential PET-MAD, 3 runs (96 to 146 atoms): 377 to 913 s each on 16 vCPUs (AMD EPYC, Intel Xeon).", "r²SCAN relaxation in our DFT code, 3 runs (96 to 146 atoms): 75 to 207 s each on 16 vCPUs (AMD EPYC).", "r²SCAN single point in our DFT code (134 atoms): 358 s on 16 vCPUs (AMD EPYC).", "r²SCAN single point in our DFT code (96 atoms): 107 s on 16 vCPUs (Intel Xeon).", "r²SCAN single point in our DFT code (146 atoms): 178 s on 60 vCPUs (AMD EPYC)."]}